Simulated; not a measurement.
{"fragment": "CCHCHC", "formula": "C4H2", "face": "Ni(111)", "about": "Part of a network of reactions for the thermal atomic layer deposition of Ni on itself. The slab was cut from the crystal at rev-vdW-DF2's lattice (a = 3.497 Å), and is 6.1 Å thick, with its lowest 50% of atoms held. It's a magnet in rev-vdW-DF2, with up to 0.7 μB on an atom, and the learned potentials that proposed its structures take no spin. In rev-vdW-DF2's tests of this slab with Cl, CO and an adatom, a finer k-mesh than the energies' moved an energy of adsorption by up to 0.01 eV (0.8%), a wider cell (where the site was the same) by 0.007 eV (0.4%), and more held layers by 0.01 eV (0.6%), where the percentages are of those energies' mean size. r²SCAN+rVV10 makes the clean slab a stronger magnet than rev-vdW-DF2 does (0.81 μB an atom against 0.65), and can stand apart on it: counted from CH₄ and H₂, it puts a C atom 0.48 eV higher, against at most 0.13 on the pure metals without spin.", "method": "Plane-wave PAW DFT. rev-vdW-DF2 made the structures and vibrations, from starts that learned potentials proposed, and r²SCAN+rVV10, optB88-vdW and RPBE are single points on those structures. optB88-vdW is close kin to rev-vdW-DF2, so their agreement shows little, and RPBE has no dispersion, so it binds large fragments too weakly. A star marks what is adsorbed. Each fragment is alone in its cell on a clean face, where a film that grows is crowded and rough. Energies are electronic, with no zero-point energy unless they say so. The slab is Ni64, with its lowest 32 atoms held, in a cell of 0.85 nm² by 22.5 Å, with a dipole correction. Its k-mesh is 2×2 shifted for structures and 3×3 shifted for energies, which are extrapolated from a Gaussian smearing of 0.2 eV. Each energy had a search for lower electronic states. rev-vdW-DF2's also tested for a magnet, and the other methods have spin only where it found one. Free molecules and solids were relaxed in rev-vdW-DF2 too, in cells and meshes of their own, and each method has one cutoff for them and the slab. Atoms count as bonded within 1.22 times the sum of their covalent radii plus 0.1 Å, and hollows of different stacking aren't told apart. Wavenumbers are with the slab held still, so by the reduced mass the stretch of a bond to one of its atoms is too low, by up to about half where that atom is much the lighter.", "search": "The learned potential PET-MAD relaxed 112 starts, which were made by docking it at random sites. It then tried 64 changes to the lowest. Another learned potential relaxed 144 more starts. DFT relaxed 3 of the proposed structures.", "known_errors": ["Against 9 binding energies of H, O and small molecules on Ru, Rh and Ir, derived from measurements, the mean absolute error was 0.33 eV (29% of the mean size) in rev-vdW-DF2, 0.49 (43%) in r²SCAN+rVV10, 0.33 (29%) in optB88-vdW and 0.29 (25%) in RPBE. In rev-vdW-DF2, all of them were too strong. RPBE's error is mostly that of NH₃ and two alkanes, which it binds too weakly or not at all. In rev-vdW-DF2, 7 differences between them of over 0.2 eV (0.61 on average) were 25% off, and 100% had the right sign. So rev-vdW-DF2 missed our pass mark (0.2 eV and 25%, with differences under 50% off and 85% right in sign). Trends between faces are barely tested. No measured case had a halogen, a precursor or a large ligand, or was on Mo or a compound.", "A random 75 early fragments were searched again, about three times as hard and from another seed. In rev-vdW-DF2 that found a state over 0.1 eV lower (3% of a mean formation energy) in 6 of them, by at most 0.8 eV. The larger ones among them had had about 50 to 65 starts on PET-MAD, where later ones have 112."], "first_starts_that_became_something_else_on_PET-MAD": {"CHCCHC*": 3, "CHCHCC*": 2, "CCHCC* + H*": 1, "cyclo[CCH(C)CH]*": 1}, "formation_energy_eV": {"reaction": "4 CH4(g) → CCHCHC* + 7 H2(g)", "rev-vdW-DF2": 4.78, "r²SCAN+rVV10": 5.4, "optB88-vdW": 4.88, "RPBE": 6.26, "range": "1.48 eV, 28% of their mean size (0.62 eV without RPBE)", "signs": "agree"}, "in_rev-vdW-DF2": {"bonded": "C to 3 Ni (×2); C to 1 Ni (×2)", "bonds_to_the_slab_Å": {"C1–Ni(s)": [1.8, 1.9, 1.9], "C2–Ni(s)": [2.21], "C4–Ni(s)": [2.2], "C6–Ni(s)": [1.8, 1.9, 1.91]}, "own_bonds_Å": {"C1–C2": 1.41, "C2–H3": 1.09, "C2–C4": 1.46, "C4–H5": 1.09, "C4–C6": 1.41}, "bader_charge_e": -0.84, "bader_charges_e": {"C1": -0.44, "C2": -0.05, "H3": 0.07, "C4": -0.06, "H5": 0.07, "C6": -0.44}, "work_function_eV": {"clean": 5.33, "with_it": 4.81}, "d_band_centre_of_the_bonded_atoms_when_clean_eV": -1.46, "moment_of_the_cell_μB": {"clean": 41.45, "with_it": 38.9}, "largest_move_of_a_slab_atom_Å": 0.13, "wavenumbers_cm-1": "170 262 312 371 393 490 499 502 733 744 817 991 1129 1172 1254 1368 3050 3063", "poses_and_their_eV_above_it_on_the_structures_mesh": [["C to 3 Ni (×2); C to 1 Ni (×2)", 0.0], ["C to 3 Ni (×2)", 0.03], ["C to 3 Ni (×2); C to 1 Ni (×2)", 0.07]], "structure_Å": "C1 0.00 0.00 1.22; C2 1.07 -0.03 2.14; H3 1.25 0.74 2.90; C4 1.80 -1.29 2.14; H5 2.55 -1.52 2.90; C6 1.28 -2.23 1.22; Ni(s) -0.04 -1.50 0.05; Ni(s) -1.24 0.69 0.11; Ni(s) 1.33 0.73 0.08; Ni(s) 2.58 -1.43 0.08; Ni(s) 1.27 -3.64 0.10"}, "run_times": ["a search for a fragment's poses with the learned potential PET-MAD (70 atoms): 359 s on 16 vCPUs (AMD EPYC).", "relaxations with a learned potential, and not DFT (70 atoms): 15 s on one shared H100.", "rev-vdW-DF2 relaxation of a slab, 4 runs (64 to 70 atoms): 78 to 194 s each on 16 vCPUs (AMD EPYC, Intel Xeon).", "rev-vdW-DF2 single point on a slab, with a search for lower electronic states, 4 runs (64 to 70 atoms): 137 to 191 s each on 16 vCPUs (AMD EPYC, Intel Xeon).", "r²SCAN+rVV10 single point on a slab, with a search for lower electronic states, 2 runs (64 to 70 atoms): 491 to 550 s each on 16 vCPUs (AMD EPYC, Intel Xeon).", "optB88-vdW single point on a slab, with a search for lower electronic states, 2 runs (64 to 70 atoms): 132 to 158 s each on 16 vCPUs (AMD EPYC).", "RPBE single point on a slab, with a search for lower electronic states, 2 runs (64 to 70 atoms): 306 to 316 s each on 16 vCPUs (Intel Xeon).", "rev-vdW-DF2 force constants of an adsorbate by finite differences in the DFT code (70 atoms): 1,946 s on 16 vCPUs (Intel Xeon)."]}